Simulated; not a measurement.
{"formula": "Ca2Sb", "space_group": "I4/mmm", "property": "a calculation that gave no result", "of": {"calculation": "the study of a defect in DD-RSH-CAM", "settings": {"put": "vacancy", "on": "Sb"}}, "method": {"name": "the study of a defect in DD-RSH-CAM, for the crystal as relaxed in r²SCAN+rVV10", "program": "dft"}, "caution": "The crystal's structure or ground state is in some doubt; see the notes after the results.", "structure": {"cell": {"a": 4.74, "c": 16.645}, "sites": [["Ca", "4c", 0, 0.5, 0], ["Ca", "4e", 0, 0, 0.1752], ["Sb", "4e", 0, 0, 0.3644]], "relaxed_in": "r²SCAN+rVV10", "starting_structure": "a calculated one from the Materials Project"}, "ground_state": {"method": "r²SCAN+rVV10", "program": "dft", "energy_above_hull_meV_per_atom": 0, "magnetic_order": "none"}, "notes_on_the_results": {"notes": ["In r²SCAN the crystal has almost no gap, so it has no permittivity from which to take a share of exact exchange.", "The remaining notes are on the crystal's structure and ground state.", "In r²SCAN+rVV10, a gap as narrow as this crystal's is often half the real one, or less."]}}